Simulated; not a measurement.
{"formula": "La8Bi5Te", "space_group": "I-4", "property": "orbital make-up of the electronic states", "method": {"name": "r²SCAN+rVV10, with Löwdin's projections of the states", "program": "our DFT code", "known_error": "In our tests on 61 crystals, our DFT code and VASP agreed within 0.05 eV on a centre and 1 point on a share nine times in ten, but another choice of orbitals often changes a share by 10 to 60% of itself, and typically moves a centre by 0.1 eV, or by 0.3 for an early metal's d and 0.7 for a metal's p."}, "notes": ["Our DFT code projects the states on free atoms' orbitals, made orthogonal by Löwdin's method, and our own script averages over energy, so counts and shares are approximate.", "A shell's centre is the mean energy of the middle 80% of its filled states, over all its element's atoms, and its marks are the means around their 10% and 90% points. Its count includes its share of the bonds, so a formally empty shell has one too.", "Energies are from the Fermi level, and states are counted down to −12 eV, or −17 for La 5d, Bi 6s, Bi 6p, Te 5s and Te 5p. A shell may have gaps between its marks, so its centre is a mean and needn't be a level. Weight in a distant band can pull a mark far out, and the centre too.", "Densities of states are of both spins, and are converged to about 5%, except beside narrow peaks and in dips. Those at the Fermi level are averaged over about 0.1 eV, so beside a steep edge they take in its tail.", "The rest of the states lies in shells that aren't named, such as most elements' outer s, or in no orbital, as between the atoms. Most metals' empty p shells aren't projected on, so their neighbours' counts and shares take in part of that weight.", "The d shell of La is wide enough to take in part of the neighbours' states, so its weight in the filled states and at the Fermi level can be too high.", "The f shell of La is empty in the free atom, so its count is mixed in from other states, and its weight in the filled states and at the Fermi level depends much on the projection.", "These states are calculated without spin–orbit coupling, which would split Bi 6p and Te 5p."], "caution": "The crystal's structure or ground state is in some doubt; see the notes after the results.", "values": {"filled_shells": {"La 5d": {"electrons_per_atom": 2.2, "centre_eV": -2.0, "lower_mark_eV": null, "upper_mark_eV": -0.1}, "La 4f": {"electrons_per_atom": 0.1, "centre_eV": -1.63, "lower_mark_eV": -4.0, "upper_mark_eV": -0.1}, "Bi 6s": {"electrons_per_atom": 1.6, "centre_eV": -10.91, "lower_mark_eV": -11.1, "upper_mark_eV": -10.7}, "Bi 6p": {"electrons_per_atom": 3.6, "centre_eV": -2.49, "lower_mark_eV": -3.5, "upper_mark_eV": -1.7}, "Te 5s": {"electrons_per_atom": 1.6, "centre_eV": -12.15, "lower_mark_eV": -12.2, "upper_mark_eV": -12.0}, "Te 5p": {"electrons_per_atom": 4.3, "centre_eV": -4.05, "lower_mark_eV": -4.4, "upper_mark_eV": -2.8}}, "states_at_the_fermi_level_per_eV_per_atom": 0.97, "mean_states_per_eV_per_atom_in_ranges_from_the_fermi_level": {"−1.5 to 0 eV": 0.35, "−0.3 to 0 eV": 0.93, "0 to 0.3 eV": 0.85, "0 to 1.5 eV": 1.48}, "shares_at_the_fermi_level_percent": {"La 5d": 82, "La 4f": 7, "Bi 6p": 5, "Te 5p": 1, "the rest": 6}, "states_at_the_fermi_level_per_eV_per_atom_of_its_element": {"La 5d": 1.39, "La 4f": 0.11, "Bi 6s": 0.007, "Bi 6p": 0.13, "Te 5s": 0.007, "Te 5p": 0.074}}, "structure": {"cell": {"a": 9.791, "c": 9.824}, "sites": [["La", "8g", 0.0703, 0.321, 0.9458], ["La", "8g", 0.073, 0.1828, 0.3022], ["Bi", "2a", 0, 0, 0], ["Bi", "8g", 0.1231, 0.2478, 0.6251], ["Te", "2c", 0, 0.5, 0.25]], "relaxed_in": "r²SCAN+rVV10", "starting_structure": "a calculated one from the Alexandria database"}, "ground_state": {"method": "r²SCAN+rVV10", "program": "our DFT code", "energy_above_hull_meV_per_atom": 44, "magnetic_order": "ferromagnetic", "kind_of_order_is_decided_in_this_method": false}, "notes_on_the_results": {"notes": ["Part of La 5d lies far down, among the s bands, which pull its lower mark down to −6.5 eV, so that isn't given as a value.", "Within 1.5 eV of the Fermi level the density of states, per eV and atom and averaged over about 0.1 eV, is highest (4.94) at the upper end of that range. Unaveraged, it is under 0.002, as in a gap or a very light band, from about −1.12 to −0.92 eV.", "The remaining notes are on the crystal's structure and ground state.", "The magnetic order is undecided, since the lowest states are too close to rank with confidence. DFT often gives a metal weak moments that the real one lacks, so this one's may not be real."]}, "run_times": {"this_property": ["Our DFT code, r²SCAN+rVV10 single point with density of states, 2 runs (14 atoms, 10×10×10 k-mesh for the density of states, spin-polarised): 5.0 min (5×5×5 k-mesh) and 8.1 min (8×8×8 k-mesh) on 16 vCPUs (AMD EPYC)."]}}